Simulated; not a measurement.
{"formula": "Sr2CePuO6", "space_group": "P2_1/c", "property": "orbital make-up of the electronic states", "method": {"name": "r²SCAN+U (U = 1 eV on Ce and 1 eV on Pu), with Löwdin's projections of the states", "program": "dft", "known_error": "We haven't tested it with a U on an f shell, and without a U another choice of orbitals often changes a share by 10 to 60% of itself, and typically moves a centre by 0.1 eV, or by 0.3 for an early metal's d and 0.7 for a metal's p."}, "notes": ["The DFT code projects the states on free atoms' orbitals, made orthogonal by Löwdin's method, and our own script averages over energy, so counts and shares are approximate.", "A shell's centre is the mean energy of the middle 80% of its filled states, over all its element's atoms, and its marks are the means around their 10% and 90% points. Its count includes its share of the bonds, so a formally empty shell has one too.", "What a shell has below the lowest energy that is counted, as in the 2s bands of N, O and F, is left out, so its count can be short.", "Energies are from the valence-band top, and states are counted down to −12 eV. A shell may have gaps between its marks, so its centre is a mean and needn't be a level. Weight in a distant band can pull a mark far out, and the centre too.", "The U lowers the filled states of the shell that it acts on and raises the empty ones, so these figures depend on its size.", "In reality the 5f states of Pu are much changed by spin–orbit coupling and by correlation, which are left out, so their figures are only a rough guide.", "The shares of the highest filled and the lowest empty state are means over any states that are degenerate with them. Those within 0.3 eV can differ, since a flatter band nearby can outweigh that state.", "The rest of the states lies in shells that aren't named, such as most elements' outer s, or in no orbital, as between the atoms. Most metals' empty p shells aren't projected on, so their neighbours' counts and shares take in part of that weight.", "The empty d shell of Sr is projected on for the shares, and not for the counts.", "The d shells of Sr, Ce and Pu are wide enough to take in part of the neighbours' states, so their weight in the filled states can be too high.", "These states are calculated without spin–orbit coupling, which would split Ce 4f.", "The remaining notes are on the crystal's structure and ground state.", "In our tests on UO₂, CeO₂ and CeF₃, the gap in r²SCAN+U was about 1 to 3 eV too narrow (against the measured gaps in Chen and Kaltsoyannis, J. Phys. Chem. C 126, 11426, 2022; Lukens et al., Chemical Science, 2023; and Itoh et al., Journal of Luminescence, 2009).", "With spin–orbit coupling a gap in r²SCAN+U is usually too narrow, so it needn't be nearer the real one than the gap without.", "r²SCAN+U can choose the wrong magnetic order, or give one to a crystal that really has none."], "caution": "The crystal's structure or ground state is in some doubt; see the notes after the results.", "values": {"filled_shells": {"Ce 5d": {"electrons_per_atom": 1.5, "centre_eV": -3.35, "lower_mark_eV": -4.0, "upper_mark_eV": -2.1}, "Ce 4f": {"electrons_per_atom": 0.9, "centre_eV": -2.0, "lower_mark_eV": -3.0, "upper_mark_eV": -0.7}, "Pu 6d": {"electrons_per_atom": 1.5, "centre_eV": -3.35, "lower_mark_eV": -4.0, "upper_mark_eV": -2.4}, "Pu 5f": {"electrons_per_atom": 4.8, "centre_eV": -1.24, "lower_mark_eV": -3.0, "upper_mark_eV": -0.1}, "O 2p": {"electrons_per_atom": 4.9, "centre_eV": -2.52, "lower_mark_eV": -3.8, "upper_mark_eV": -1.5}}, "shares_within_0.3_eV_of_the_valence_band_top_percent": {"Pu 5f": 67, "O 2p": 25, "Ce 4f": 3, "Sr 4d": 1, "Ce 5d": 1, "the rest": 3}, "shares_within_0.3_eV_of_the_conduction_band_bottom_percent": {"Ce 4f": 87, "Pu 5f": 10, "O 2p": 2, "Sr 4d": 1}, "shares_of_the_highest_filled_state_percent": {"Pu 5f": 66, "O 2p": 25, "Ce 4f": 5, "Sr 4d": 1, "the rest": 3}, "shares_of_the_lowest_empty_state_percent": {"Ce 4f": 99, "Sr 4d": 1}, "other_spins_edge_below_the_valence_band_top_eV": 1.19, "other_spins_edge_above_the_conduction_band_bottom_eV": 0.03, "top_and_bottom_have_opposite_spins": false}, "structure": {"cell": {"a": 5.992, "b": 6.171, "c": 10.442, "beta": 124.81}, "sites": [["Sr", "4e", 0.2658, 0.0478, 0.7531], ["Ce", "2a", 0, 0, 0], ["Pu", "2d", 0.5, 0, 0.5], ["O", "4e", 0.1447, 0.0474, 0.2511], ["O", "4e", 0.2659, 0.7032, 0.0609], ["O", "4e", 0.3558, 0.201, 0.0534]], "relaxed_in": "r²SCAN+U (U = 1 eV on Ce and 1 eV on Pu)", "starting_structure": "a calculated one from the Alexandria database"}, "ground_state": {"method": "r²SCAN+U", "program": "dft", "energy_above_hull_meV_per_atom": 26, "magnetic_order": "ferromagnetic", "kind_of_order_is_decided_in_this_method": false}, "notes_on_the_results": {"notes": ["The remaining notes are on the crystal's structure and ground state.", "The ground state's moments on plutonium are the spins alone, without the orbital moments that spin–orbit coupling brings. The real moments on plutonium, and their order, may be quite different, or they may vanish.", "The magnetic order is undecided, since the lowest states are too close to rank with confidence.", "The electrons with a U may settle in several states, and this is the lowest that a search found in this cell."]}, "run_times": {"this_property": ["r²SCAN+U single point with density of states, 2 runs (20 atoms, 60 k-points, 630-point k-mesh for the density of states, spin-polarised): 88 s to 2.3 min each on 16 vCPUs.", "Of these, the runs added for the analysis of the shells (methods run: r²SCAN+U) used 23 vCPU-minutes.", "Of these, the runs added for the analysis of the band edges (methods run: r²SCAN+U) used 37 vCPU-minutes.", "A calculation may also rest on runs that weren't added for it."]}}